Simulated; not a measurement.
{"formula": "YSiO2N", "space_group": "Cmcm", "property": "lattice thermal conductivity", "of": {"temperature_K": 300}, "method": {"name": "harmonic phonons by finite displacements in r²SCAN", "program": "Our DFT code for the forces and phonopy 4.13 for the interpolation, with our own scripts for the force constants and sums", "known_error": "In our tests of r²SCAN, 11 of 136 crystals with a measured structure had an imaginary mode, and in 7 crystals whose lowest mode was at 20i to 73i cm⁻¹, VASP's lay within 9 cm⁻¹ of it."}, "notes": ["Wavevectors q are in the reciprocal axes of the conventional cell.", "The remaining notes are on the crystal's structure and ground state.", "The gap in r²SCAN is typically 20 to 30% too narrow, by our tests."], "caution": "Some of these results are doubtful; see the notes after them.", "structure": {"cell": {"a": 12.176, "b": 6.983, "c": 9.139}, "sites": [["Y", "4a", 0, 0, 0], ["Y", "8e", 0.3253, 0, 0], ["Si", "4c", 0, 0.4146, 0.25], ["Si", "8g", 0.1228, 0.7866, 0.25], ["O", "8f", 0, 0.3027, 0.0913], ["O", "16h", 0.1801, 0.155, 0.5945], ["N", "4c", 0, 0.9009, 0.25], ["N", "8g", 0.1186, 0.5437, 0.25]], "relaxed_in": "r²SCAN", "starting_structure": "a calculated one from the Open Quantum Materials Database"}, "values": {"conductivity_W_per_m_K": null}, "ground_state": {"method": "r²SCAN", "program": "our DFT code", "energy_above_hull_meV_per_atom": 3, "magnetic_order": "none"}, "notes_on_the_results": {"notes": ["No conductivity was calculated, since the Boltzmann equation needs every phonon to be real.", "There are imaginary modes at 1 of the 6 wavevectors that were calculated. The lowest calculated mode is 22i cm⁻¹ at q = (0, 0, 1/2). It has 61% of its kinetic energy on Y and 29% on O. Y moves furthest. So the crystal would probably distort at 0 K, unless zero-point motion prevents it. Heat can make such a structure stable, which harmonic phonons can't show."]}, "run_times": {"this_property": ["Our DFT code, r²SCAN single point (30 atoms, 32 k-points): 16 s on 4 vCPUs (AMD EPYC).", "Our DFT code, r²SCAN single point, 121 runs: from 8 s (30 atoms, 32 k-points) to 30 s (60 atoms, 16 k-points) on 16 vCPUs, summing to 34 min.", "Our DFT code, r²SCAN DFPT permittivity and Born charges with their ground state (30 atoms, 32 k-points, further k-points of its own for the field's response): 21 s on 16 vCPUs (AMD EPYC).", "phonopy, phonon spectrum and thermal properties from given force constants (30 atoms): 22 s on 4 vCPUs (Intel Xeon).", "phonopy, phonon density of states from given force constants (30 atoms): 6 s on 4 vCPUs (Intel Xeon).", "Together these used 9.1 vCPU-hours."]}}